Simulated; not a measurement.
{"material": "amorphous SiO₂/largely crystalline HfO₂ with an oxide layer of 75% Gd and 25% Mg", "family": "dipole layers between amorphous silica and largely crystalline hafnia", "design": {"dopant": "Gd", "codopant": "Mg", "share": 25}, "added_cations_1e14_per_cm2": {"Gd": 5.44, "Mg": 1.81}, "method": "Learned potentials made this structure. NEP89 quenched the two films, and PET-MAD relaxed them, and then, with every mass set to 25 u, melted the middle of the stack at 5000 K, held it at 3200 K for 4.5 ps, cooled it to 1400 K in 9 ps and then to 100 K, and relaxed it. r²SCAN in VASP at 420 eV (PAW, Γ point, dipole correction) then relaxed it for up to 12 steps, towards 0.12 eV/Å. Atoms tagged 0 stayed where the potentials put them, and those tagged 2 moved as one body. A threshold shift is the vacuum step of a blank, which is the same stack with a layer of HfO₂, less this stack's. The learned potential is poor for open 4f shells, so it melted Y in place of Gd, and only the DFT relaxation tells the two apart. There Gd is trivalent, with its 4f electrons held in the core, so their levels are left out of the gap. Our DFT code has no PAW file of Eu, Gd or Yb with 4f in the core, so VASP calculated these cells. The undoped ones are our DFT code's.", "check_against_measurements": "This method missed its check: for six elements, differences between mean shifts were 0.32 V off, where 0.25 was allowed and predicting no change gives 0.44. That supports a large change's direction, and not its size. The other quantities are unchecked. Measured with Gd alone, in other stacks: about −0.35 V from a cap of unknown dose, though +0.11 V without the gate's silicon overlayer (Caraveo-Frescas et al., Applied Physics Letters, 2012).", "limits": "There is no silicon channel, gate metal or fixed charge, and the layer was put at the interface by hand. The potentials have no explicit long-range electrostatics. PET-MAD's energies favour large dipoles more than r²SCAN's do, so it probably exaggerates differences between layers. The slab's free faces can set its gap. The melt's height is fixed by an assumed volume for each oxide, which the added thickness mostly repeats.", "note": "This is one small glass. Its step scatters from glass to glass by 0.6 to 1.2 V, depending on the layer, so only the mean of many is a prediction. A state's shares are of its weight inside VASP's PAW spheres, and another division would give other shares.", "zero_of_the_shifts": "The blank only adds HfO₂ to HfO₂, which should shift nothing, yet its vacuum step lies 0.26 ± 0.05 V from that of the stack with no layer, for an unknown cause. So the zero of these shifts is unsure by about that much, and those from the blank were mostly more negative than the measured ones.", "threshold_shift_of_all_cells_V": {"mean": -0.456, "standard_error": 0.075, "cells": 126, "mean_from_the_stack_with_no_layer": -0.186}, "r2SCAN": {"vacuum_step_hafnia_less_silica_eV": -1.315, "slab_gap_eV": 4.107, "highest_filled_state_shares": {"Si": 0.0, "O": 0.86, "Hf": 0.13, "Mg": 0.0, "Gd": 0.01}, "lowest_empty_state_shares": {"Si": 0.0, "O": 0.14, "Hf": 0.85, "Mg": 0.0, "Gd": 0.01}, "threshold_shift_V": -0.285, "largest_force_left_eV_per_angstrom": 0.257, "dopants": {"Gd": {"effective_coordination_number": 5.18, "oxygen_bond_angstrom": 2.302, "share_of_its_oxygens_on_Si": 0.42, "share_of_its_oxygens_on_Hf": 0.69}, "Mg": {"effective_coordination_number": 4.88, "oxygen_bond_angstrom": 2.049, "share_of_its_oxygens_on_Si": 0.64, "share_of_its_oxygens_on_Hf": 0.45}}, "Si_O_Si_bridges": 41, "oxygens_on_one_Si": 14, "O_O_bonds": 0}, "structure_from_the_learned_potentials": {"cell_angstrom": [10.5, 10.5, 29.0], "elements": "Si Si Si Si O Si O O O O O O O O Si O Si O O O O Si Si O Si O Si Si O Si O Si O O Si O O Si Si O Si O O O Si O Si O O O O O O O O Si O O O Si O O O O O O Si O O O Si O O O O Hf Hf Hf O O Hf O Hf O Hf O O Hf O O Hf Hf O O Hf Hf O O Hf Hf O O O O Hf O O Hf O Hf O O Hf O O O O O O O Hf O O O O Hf Hf O O O O O Hf Hf O O O O O O O O Hf Hf Mg O Gd Gd O Gd O O Mg O O O Gd O Gd O O O Gd", "tags": "1011010101001010100110011001000000101001000111001101111100101101010111101222222221111221111221211111112211122121212122121112112122111222121222221111111111111111111", "positions_angstrom": [[5.318, 1.167, 11.127], [0.029, 0.477, 6.402], [2.939, 0.639, 12.862], [1.387, 0.977, 10.016], [0.359, 4.674, 5.763], [9.757, 2.679, 11.099], [9.82, 3.483, 7.785], [0.337, 3.617, 12.028], [0.684, 6.24, 7.973], [9.231, 1.41, 11.987], [0.181, 1.954, 5.751], [3.672, 9.9, 8.054], [10.413, 7.391, 10.33], [10.15, 7.222, 5.774], [4.41, 3.857, 9.732], [7.643, 7.976, 5.852], [10.314, 6.167, 9.324], [6.54, 6.491, 7.65], [8.519, 3.264, 5.482], [4.955, 10.458, 10.172], [0.589, 4.861, 9.921], [5.299, 6.483, 8.662], [2.772, 0.63, 7.453], [1.681, 5.808, 12.19], [8.265, 0.131, 11.59], [7.267, 3.893, 7.704], [9.726, 9.904, 8.923], [1.54, 4.585, 11.149], [4.418, 3.445, 8.153], [9.18, 8.419, 6.279], [9.658, 9.838, 5.603], [4.358, 3.107, 6.583], [4.987, 6.878, 5.571], [2.139, 1.494, 8.681], [7.179, 4.166, 14.514], [1.559, 10.446, 6.611], [6.793, 0.865, 11.776], [0.732, 6.16, 6.343], [6.57, 6.749, 6.062], [5.247, 7.994, 9.258], [3.713, 6.039, 6.234], [9.44, 8.628, 7.898], [3.912, 6.239, 7.838], [4.478, 1.148, 12.557], [4.17, 9.202, 9.459], [6.996, 3.306, 15.968], [8.556, 4.02, 8.659], [9.779, 0.637, 7.847], [5.193, 2.628, 10.471], [0.13, 9.073, 13.39], [2.232, 6.563, 5.841], [2.183, 1.001, 11.428], [5.246, 5.276, 9.789], [8.257, 9.339, 12.571], [8.56, 3.315, 10.172], [9.151, 8.508, 13.722], [7.074, 5.351, 5.411], [8.817, 5.601, 8.982], [8.79, 3.937, 14.414], [9.993, 3.36, 6.174], [0.256, 2.083, 10.028], [2.99, 8.663, 10.363], [3.708, 4.437, 5.886], [0.645, 10.01, 9.792], [3.584, 1.677, 6.494], [2.393, 1.352, 14.255], [7.146, 3.866, 6.08], [2.969, 4.001, 10.57], [5.517, 5.339, 17.194], [8.562, 10.167, 10.049], [6.707, 4.222, 17.291], [5.812, 2.971, 5.85], [2.732, 0.495, 17.548], [0.702, 6.631, 23.536], [7.706, 6.631, 23.529], [4.206, 0.012, 22.058], [5.955, 2.677, 23.159], [7.705, 0.014, 22.06], [5.955, 4.147, 21.766], [9.457, 6.676, 21.573], [9.454, 2.676, 23.165], [2.252, 2.95, 18.179], [7.241, 10.366, 16.091], [8.204, 4.792, 17.562], [9.208, 1.013, 19.192], [5.956, 6.675, 21.573], [9.456, 4.147, 21.775], [2.085, 2.359, 16.17], [3.63, 3.653, 16.15], [4.284, 0.212, 19.982], [0.919, 9.908, 17.707], [7.706, 5.262, 22.056], [7.701, 3.824, 23.586], [7.778, 7.605, 18.657], [0.705, 5.264, 22.061], [3.944, 4.164, 18.317], [9.607, 9.6, 18.404], [8.474, 8.907, 15.185], [9.261, 2.33, 16.011], [2.723, 1.411, 19.475], [1.866, 5.791, 15.002], [4.101, 5.398, 19.935], [2.452, 1.428, 21.576], [2.454, 9.4, 21.775], [5.996, 1.6, 19.497], [4.208, 2.72, 19.779], [0.359, 0.824, 16.171], [0.703, 0.014, 22.061], [5.957, 1.424, 21.576], [3.034, 7.05, 19.519], [2.451, 6.678, 21.578], [10.181, 6.865, 17.056], [4.205, 5.263, 22.057], [1.667, 8.945, 16.104], [4.207, 6.629, 23.531], [5.521, 0.188, 15.166], [9.454, 9.399, 21.77], [4.206, 3.822, 23.584], [5.858, 0.175, 17.933], [5.956, 9.396, 21.769], [6.338, 8.885, 18.925], [3.758, 7.413, 15.953], [7.873, 5.353, 20.048], [0.704, 1.382, 23.536], [9.943, 2.636, 18.142], [1.656, 6.939, 16.535], [2.455, 2.676, 23.162], [7.473, 10.435, 19.928], [7.704, 9.073, 23.586], [0.702, 9.074, 23.587], [9.298, 6.889, 13.841], [6.385, 8.562, 16.82], [9.194, 4.154, 19.39], [2.454, 7.926, 23.163], [4.206, 9.071, 23.585], [0.705, 3.824, 23.589], [7.891, 2.503, 19.771], [7.705, 1.381, 23.535], [0.306, 5.333, 19.858], [4.204, 1.38, 23.53], [2.455, 4.149, 21.772], [9.454, 1.427, 21.579], [5.955, 7.925, 23.159], [9.454, 7.925, 23.159], [6.209, 1.515, 13.827], [8.236, 1.084, 17.348], [4.232, 9.422, 16.509], [4.381, 5.546, 15.252], [5.9, 3.202, 18.232], [1.446, 8.141, 11.679], [0.54, 3.368, 15.53], [2.668, 5.853, 17.925], [1.207, 10.11, 14.59], [2.664, 9.597, 13.17], [0.811, 0.531, 19.665], [4.454, 8.204, 18.861], [0.144, 5.076, 13.915], [6.723, 5.691, 14.882], [8.014, 6.989, 16.408], [1.473, 8.169, 18.757], [6.16, 3.448, 13.537], [8.1, 1.196, 14.775], [9.778, 7.373, 19.353]]}, "structure_after_r2SCAN": {"cell_angstrom": [10.5, 10.5, 29.0], "elements": "Si Si Si Si O Si O O O O O O O O Si O Si O O O O Si Si O Si O Si Si O Si O Si O O Si O O Si Si O Si O O O Si O Si O O O O O O O O Si O O O Si O O O O O O Si O O O Si O O O O Hf Hf Hf O O Hf O Hf O Hf O O Hf O O Hf Hf O O Hf Hf O O Hf Hf O O O O Hf O O Hf O Hf O O Hf O O O O O O O Hf O O O O Hf Hf O O O O O Hf Hf O O O O O O O O Hf Hf Mg O Gd Gd O Gd O O Mg O O O Gd O Gd O O O Gd", "tags": "1011010101001010100110011001000000101001000111001101111100101101010111101222222221111221111221211111112211122121212122121112112122111222121222221111111111111111111", "positions_angstrom": [[5.337, 1.208, 11.066], [0.029, 0.477, 6.402], [2.985, 0.695, 12.824], [1.382, 0.942, 9.998], [0.359, 4.674, 5.763], [9.759, 2.656, 11.067], [9.82, 3.483, 7.785], [0.354, 3.588, 11.977], [0.684, 6.24, 7.973], [9.249, 1.386, 11.955], [0.181, 1.954, 5.751], [3.672, 9.9, 8.054], [10.418, 7.355, 10.336], [10.15, 7.222, 5.774], [4.429, 3.862, 9.716], [7.643, 7.976, 5.852], [10.32, 6.14, 9.319], [6.54, 6.491, 7.65], [8.519, 3.264, 5.482], [4.969, 10.466, 10.156], [0.594, 4.809, 9.87], [5.299, 6.483, 8.662], [2.772, 0.63, 7.453], [1.707, 5.797, 12.088], [8.237, 0.16, 11.526], [7.267, 3.893, 7.704], [9.726, 9.904, 8.923], [1.554, 4.545, 11.092], [4.418, 3.445, 8.153], [9.18, 8.419, 6.279], [9.658, 9.838, 5.603], [4.358, 3.107, 6.583], [4.987, 6.878, 5.571], [2.139, 1.494, 8.681], [7.053, 4.334, 14.03], [1.559, 10.446, 6.611], [6.801, 0.912, 11.7], [0.732, 6.16, 6.343], [6.57, 6.749, 6.062], [5.257, 8.0, 9.242], [3.713, 6.039, 6.234], [9.44, 8.628, 7.898], [3.912, 6.239, 7.838], [4.467, 1.278, 12.463], [4.194, 9.213, 9.45], [6.419, 3.417, 15.314], [8.556, 4.02, 8.659], [9.779, 0.637, 7.847], [5.246, 2.633, 10.368], [0.091, 9.192, 13.171], [2.232, 6.563, 5.841], [2.157, 0.922, 11.413], [5.235, 5.292, 9.793], [8.163, 9.35, 12.461], [8.565, 3.303, 10.157], [9.132, 8.603, 13.561], [7.074, 5.351, 5.411], [8.817, 5.601, 8.982], [8.644, 4.107, 14.337], [9.993, 3.36, 6.174], [0.248, 2.042, 10.002], [3.024, 8.679, 10.372], [3.708, 4.437, 5.886], [0.65, 9.977, 9.763], [3.584, 1.677, 6.494], [2.347, 1.483, 14.121], [7.146, 3.866, 6.08], [2.987, 3.948, 10.552], [5.554, 5.361, 16.922], [8.543, 10.186, 9.998], [6.541, 4.065, 16.801], [5.812, 2.971, 5.85], [2.644, 0.547, 17.204], [0.65, 6.604, 23.158], [7.654, 6.604, 23.151], [4.154, -0.015, 21.68], [5.903, 2.649, 22.781], [7.653, -0.013, 21.682], [5.903, 4.12, 21.388], [9.405, 6.648, 21.195], [9.402, 2.649, 22.787], [2.204, 2.986, 17.966], [7.213, 10.469, 15.858], [8.148, 4.219, 17.068], [9.139, 0.983, 18.936], [5.904, 6.648, 21.195], [9.404, 4.12, 21.397], [1.984, 2.438, 15.992], [3.508, 3.708, 15.902], [4.251, 0.197, 19.609], [0.834, 9.952, 17.418], [7.654, 5.235, 21.678], [7.649, 3.797, 23.208], [7.616, 7.631, 18.218], [0.653, 5.237, 21.683], [3.9, 4.16, 18.026], [9.504, 9.65, 18.031], [8.506, 9.028, 15.033], [9.196, 2.491, 15.88], [2.69, 1.4, 19.15], [1.816, 5.861, 14.784], [4.041, 5.395, 19.597], [2.4, 1.4, 21.198], [2.402, 9.373, 21.397], [5.954, 1.598, 19.133], [4.193, 2.701, 19.464], [0.281, 0.922, 15.948], [0.651, -0.013, 21.684], [5.905, 1.397, 21.198], [2.926, 7.013, 19.172], [2.399, 6.651, 21.2], [10.03, 6.698, 16.753], [4.153, 5.236, 21.679], [1.401, 8.952, 15.789], [4.155, 6.602, 23.153], [5.593, 0.323, 14.81], [9.402, 9.371, 21.392], [4.154, 3.794, 23.206], [5.776, 0.192, 17.553], [5.904, 9.369, 21.391], [6.173, 8.902, 18.511], [3.611, 7.524, 15.742], [7.893, 5.4, 19.595], [0.652, 1.354, 23.158], [10.027, 2.539, 18.002], [1.524, 6.994, 16.319], [2.403, 2.649, 22.784], [7.382, 10.415, 19.564], [7.652, 9.046, 23.208], [0.65, 9.047, 23.209], [9.223, 6.992, 13.688], [6.227, 8.634, 16.397], [9.165, 4.089, 19.066], [2.402, 7.899, 22.785], [4.154, 9.044, 23.207], [0.653, 3.797, 23.211], [7.813, 2.52, 19.475], [7.653, 1.354, 23.157], [0.274, 5.288, 19.526], [4.152, 1.352, 23.152], [2.403, 4.122, 21.394], [9.402, 1.4, 21.201], [5.903, 7.898, 22.781], [9.402, 7.898, 22.781], [6.297, 1.775, 13.676], [8.103, 1.24, 17.139], [4.1, 9.602, 15.929], [4.234, 5.656, 15.018], [5.74, 3.055, 17.74], [1.479, 8.105, 11.666], [0.446, 3.476, 15.371], [2.629, 5.837, 17.58], [1.05, 10.291, 14.405], [2.808, 9.671, 13.308], [0.792, 0.429, 19.39], [4.361, 8.159, 18.628], [0.048, 5.144, 13.798], [6.541, 5.841, 14.398], [7.855, 7.022, 15.99], [1.372, 8.12, 18.349], [6.409, 3.556, 12.823], [8.105, 1.349, 14.618], [9.6, 7.337, 19.003]]}, "run_times": ["melt and quench of 2 cells with the learned potential PET-MAD, 64 runs (163 atoms): 2,871 to 4,697 s each on 4 vCPUs (AMD EPYC).", "r²SCAN relaxation in VASP, 126 runs (163 atoms): 988 to 4,144 s each on 16 vCPUs (AMD EPYC, Intel Xeon).", "HSE06 single point in VASP, 4 runs (163 atoms): 1,244 to 1,640 s each on 16 vCPUs (AMD EPYC, Intel Xeon)."]}